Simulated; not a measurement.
{"formula": "Rb2YScTe4", "space_group": "P2/m", "property": "point defect", "of": {"defect": "Rb vacancy", "site": ["Rb", "1a", 0, 0, 0]}, "method": {"name": "HSE06 supercell at one k-point, with the atoms held where r²SCAN+rVV10 left them after a search in PBEsol, and corrected for its size", "program": "VASP 6.6.1, with our DFT code for the band gap and the permittivities, and pydefect 0.10.1 for the correction", "known_error": "This sort of defect wasn't checked systematically, but donors' levels deeper than 0.1 eV were 0.3 eV from measured ones on average, and anion vacancies' 0.5 eV; it binds localised holes less deeply than our study in r²SCAN, by up to 2 eV in the widest gaps."}, "notes": ["A shallow level's depth isn't the hybrid's own, since the model takes its mass and permittivity from the study in r²SCAN.", "The remaining notes are on the crystal's structure and ground state.", "The gap in r²SCAN+rVV10 is typically 20 to 30% too narrow, by our tests.", "With spin–orbit coupling a gap in r²SCAN+rVV10 is usually too narrow, so it needn't be nearer the real one than the gap without."], "caution": "Some of these results are doubtful; see the notes after them.", "structure": {"cell": {"a": 7.622, "b": 4.396, "c": 8.789, "beta": 106.77}, "sites": [["Rb", "1a", 0, 0, 0], ["Rb", "1e", 0.5, 0.5, 0], ["Y", "1f", 0, 0.5, 0.5], ["Sc", "1g", 0.5, 0, 0.5], ["Te", "2m", 0.2433, 0, 0.6993], ["Te", "2n", 0.2786, 0.5, 0.306]], "relaxed_in": "r²SCAN+rVV10", "starting_structure": "a calculated one from the Alexandria database"}, "values": {"host_band_gap_eV": 1.76, "stable_charges": [0, -1], "further_charges_may_be_stable": true, "transition_levels": [{"charges": "0/-1", "above_valence_band_eV": 0.04, "below_conduction_band_eV": 1.72, "kind": "shallow acceptor"}]}, "ground_state": {"method": "r²SCAN+rVV10", "program": "our DFT code", "energy_above_hull_meV_per_atom": 8, "magnetic_order": "none"}, "notes_on_the_results": {"notes": ["Charges from +1 to −1 were calculated, in a supercell of 48 atoms whose images lie 9.8 Å apart. There, at one mean-value k-point, away from Γ, VASP relaxed six defect structures with PBEsol, and then, with r²SCAN+rVV10, the best at each charge that the defect held. A relaxation stops, often at its first step in the second functional, once it is predicted to gain under 4 meV more in the first or 8 meV in the second, and that gain is counted. One that runs out of steps may have up to 50 meV left. The size correction (after Kumagai and Oba) uses a static permittivity of 7.7 to 15.2 by axis. Of two sites it is on the one that is lowest at a charge of −1, by 0.02 eV in PBEsol. Its other charges were started only there, and on another site its levels may differ.", "VASP then ran HSE06 on two of the defect's structures and on the perfect cell, with the atoms held. Those are the states that were stable in r²SCAN or might become so, and the hybrid hasn't tested any other charge. The valence-band top is the perfect cell's highest level, moved by r²SCAN's step from its k-point to the true top, and the gap of 1.8 eV is HSE06's by our DFT code. These values leave out spin–orbit coupling, which narrows the ground state's gap by 0.29 eV.", "As the Fermi level rises through the gap, the defect's charge goes from 0 to −1. (0/−1) is shallow: no deeper state of its hole was found, and a hydrogen-like model with a calculated band mass of 0.48 free-electron masses binds it by roughly 0.045 eV. No positive state was found to be stable in the gap (but no starting structure put a second hole into the first one's distortion).", "Counting from the valence-band top, the study from r²SCAN+rVV10's energies, in the same gap, has (0/−1) at 0.10 eV. That study's energy at a charge of 0 isn't plain r²SCAN's, whose self-interaction tends to spread a carrier. The trapped hole's energy is taken from its orbital, as calculated in the same structure without that carrier.", "At a charge of −1, its 6 nearest Te (at first 3.64 Å away) move by under 0.05 Å on average, and its 6 nearest Rb (at first 4.40 Å away) move about 0.15 Å inwards."]}, "run_times": {"this_property": ["Our DFT code, r²SCAN single point, 2 runs (8 atoms): 12 s (36 k-points) and 16 s (140 k-points) on 4 vCPUs (Intel Xeon).", "Our DFT code, r²SCAN single point with band energies (8 atoms, 36 k-points, bands at 96 k-points): 5 s on 16 vCPUs (AMD EPYC).", "Our DFT code, r²SCAN single point with band energies, 2 runs (8 atoms): 12 s (36 k-points, bands at 21 k-points) and 15 s (72 k-points, bands at 4 k-points) on 4 vCPUs (Intel Xeon).", "Our DFT code, HSE06 single point with band energies (8 atoms, 48 k-points, bands at 2 k-points): 2.4 min on 16 vCPUs (Intel Xeon).", "Our DFT code, r²SCAN DFPT Γ-point phonons, permittivity and Born charges with their ground state (8 atoms, 80 k-points, further k-points of its own for the field's response): 43 s on 16 vCPUs (AMD EPYC).", "pydefect, finite-size charge corrections, 9 runs: 2 to 5 s each on 4 vCPUs (AMD EPYC), summing to 29 s.", "Its runs, timed or not, include those on the perfect crystal, and the semilocal search for the defect's structures."]}}